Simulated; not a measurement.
{"formula": "CsI", "space_group": "Pm-3m", "property": "the elastic constants, and the bulk, shear and Young's moduli, in a hybrid", "method": {"name": "small strains in a hybrid, starting from the crystal as relaxed in HSEsol", "program": "dft", "run_in": "HSEsol", "as_run": ["The DFT code strained the relaxed crystal in HSEsol. Its stresses are corrected for a coarse k-mesh by runs of r²SCAN."], "in_general": "The crystal is strained slightly along each independent direction, in the hybrid that relaxed it and its own magnetic order. Each cell's atoms are relaxed on a coarse k-mesh, and r²SCAN's change of stress on a fine one corrects for that, except in a magnetic or correlated insulator, or where a strain nearly closes r²SCAN's gap. The moduli are Hill's means at 0 K. The DFT code relaxes the crystal and each strained cell's atoms, and gives the stresses. Our own scripts combine them and fit the constants."}, "notes": ["The DFT code strained the relaxed crystal in HSEsol. Its stresses are corrected for a coarse k-mesh by runs of r²SCAN."], "structure": {"cell": {"a": 4.537}, "sites": [["Cs", "1a", 0, 0, 0], ["I", "1b", 0.5, 0.5, 0.5]], "relaxed_in": "HSEsol", "starting_structure": "a measured one from the Crystallography Open Database"}, "values": {"bulk_modulus_in_GPa": 12, "shear_modulus_in_GPa": 8, "Young's_modulus_in_GPa": 19}, "notes_on_the_results": {"notes": ["Elastic constants in GPa (atoms relaxed under strains of about 1%): C₁₁ = 24.6, C₁₂ = 6.0, C₄₄ = 6.7.", "A polycrystal, by Hill's mean: bulk modulus 12.2 GPa, shear modulus 7.6 GPa, Young's modulus 18.9 GPa, Poisson's ratio 0.24.", "Held at the hybrid's lattice and not its own, and with its atoms relaxed, r²SCAN gives a bulk modulus of 15.5 GPa and a shear modulus of 9.1 GPa."]}, "run_times": {"this_calculation": ["r²SCAN relaxation in a fixed cell for the elastic constants, 3 runs (2 atoms, 256 k-points, 1 step): 5 to 6 s each on 4 vCPUs (AMD EPYC), summing to 17 s.", "HSEsol relaxation in a fixed cell for the elastic constants, 2 runs (2 atoms, 32 k-points, 1 step): 10 s each on 16 vCPUs (AMD EPYC).", "r²SCAN single point for the elastic constants, 4 runs (2 atoms): from 1 s (32 k-points) to 2 s (256 k-points) on 4 vCPUs (AMD EPYC), summing to 6 s.", "Together these used 6.9 vCPU-minutes."]}}